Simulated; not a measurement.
{"formula": "BaO", "space_group": "Fm-3m", "property": "relaxed structure and ground state", "method": {"name": "PBE", "program": "VASP 6.6.1", "in_general": "The crystal is relaxed with density functional theory in VASP, a plane-wave PAW code, using PBE, a GGA functional, with spin. DFT starts from a learned potential's guess (PET-MAD or PET-OMat) where that lies near the starting structure, and from the starting structure too where the guess goes far. A few collinear magnetic orders are tried wherever a moment survives, and the relaxation keeps the starting symmetry unless such an order lowers it. All this is at 0 K, for perfectly ordered crystals, without zero-point energy, spin–orbit coupling, a Hubbard U or long-range dispersion forces. VASP gives the energies, forces and stresses, and our own optimiser moves the atoms and the cell, with the stress corrected for the finite cutoff."}, "structure": {"cell": {"a": 5.571}, "sites": [["Ba", "4a", 0, 0, 0], ["O", "4b", 0.5, 0.5, 0.5]], "relaxed_in": "PBE", "starting_structure": "a measured one from the Crystallography Open Database", "before_relaxation": {"space_group": "Fm-3m", "cell": {"a": 5.523}, "sites": [["Ba", "4a", 0, 0, 0], ["O", "4b", 0.5, 0.5, 0.5]]}}, "values": {"volume_Å3_per_atom": 21.61, "density_g_per_cm3": 5.89, "formation_energy_eV_per_atom": -2.521, "band_gap_eV": 2.1, "least_direct_gap_eV": 2.1, "magnetic_order": "none"}, "measured": ["Measured at an unlisted temperature: a = 5.523 Å (Wyckoff, Crystal Structures, volume 1, 1963; COD 9008599). That cell is probably in the old kX units, and so may be 0.2% too short. The relaxed volume is 2.6% larger."], "notes_on_the_results": {"notes": ["Relaxed BaO: space group Fm-3m, 2 atoms in the primitive cell, 21.61 Å³ per atom, 5.89 g/cm³", "Neighbours: Ba has 6 O at 2.79 Å [BaO₆ octahedron]. O has 6 Ba at 2.79 Å. The shortest Ba–Ba distance is 3.94 Å.", "Formation energy: −2.521 eV per atom, from bcc Ba (space group Im-3m) and O₂ molecules.", "Magnetism: no moments survive from a start with parallel spins.", "Band gap (PBE): 2.10 eV, direct, at X."]}, "run_times": {"this_calculation": ["The learned potential PET-MAD, first guess at the structure, which DFT may not use (2 atoms): 9 s on 4 vCPUs (AMD EPYC).", "VASP, PBE single point, 2 runs (2 atoms): 9 s (432 k-points) and 14 s (5×5×5 k-mesh, spin-polarised, light settings) on 16 vCPUs.", "The learned potential PET-OMat, finite-difference Hessian to precondition DFT's relaxation (2 atoms): 11 s on 4 vCPUs (AMD EPYC).", "VASP, PBE relaxation (2 atoms, 5×5×5 k-mesh, 2 steps): 11 s on 16 vCPUs (AMD EPYC).", "VASP, PBE single point with band energies (2 atoms, 6×6×6 k-mesh, bands at 91 k-points): 16 s on 16 vCPUs (Intel Xeon).", "Together these used 15 vCPU-minutes."]}}